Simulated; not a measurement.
{"formula": "Pd3AgAu3", "space_group": "P6_3/m", "property": "electric field gradients and quadrupole couplings", "method": {"name": "r²SCAN", "program": "our DFT code", "known_error": "These runs use's own PAW data, which differ from the ground state's."}, "notes": ["The gradients are for atoms at rest. Vzz is the tensor's principal value of largest size. A coupling is the size of eQVzz/h, for the isotope's tabulated quadrupole moment Q (Stone, IAEA, INDC(NDS)-0833, 2021).", "Spin–orbit coupling is left out, which can move the gradients at and beside Au. In our tests it moved some heavy elements' by next to nothing, and Bi's in Bi₂Se₃ by over half."], "caution": "Some of these results are doubtful; see the notes after them.", "values": {"sites": {"Pd": {"Vzz_1e21_V_per_m2": 0.72, "asymmetry": 0.49, "isotope": "105Pd", "quadrupole_coupling_size_MHz": 11.6, "highest_NQR_line_MHz": 3.32}, "Ag": {"Vzz_1e21_V_per_m2": 1.22, "asymmetry": 0.0}, "Au": {"Vzz_1e21_V_per_m2": -2.08, "asymmetry": 0.77, "Vzz_axis": "at right angles to c (towards a neighbouring Pd)", "isotope": "197Au", "quadrupole_coupling_size_MHz": 27.6, "highest_NQR_line_MHz": 15.1}}}, "structure": {"cell": {"a": 7.497, "c": 4.708}, "sites": [["Pd", "6h", 0.4763, 0.0948, 0.25], ["Ag", "2c", "1/3", "2/3", 0.25], ["Au", "6h", 0.0441, 0.8018, 0.25]], "relaxed_in": "r²SCAN", "starting_structure": "a calculated one from the Alexandria database"}, "ground_state": {"method": "r²SCAN", "program": "our DFT code", "energy_above_hull_meV_per_atom": 37, "magnetic_order": "none"}, "notes_on_the_results": {"notes": ["By Löwdin's projections in our DFT code, Au's d orbitals hold 9.76 electrons, and dxy + dx²−y² − (dxz + dyz)/2 − dz² is 0.00, with z along the axis of Vzz. These counts move charge from anions to cations, so they compare only between sites with like neighbours, and to about 0.03 electron. A positive imbalance makes Vzz more positive, but uneven p orbitals, which aren't counted, often outweigh it.", "The gradient at Pd is what is left of large parts that cancel. In our repeats of gradients over 0.3 × 10²¹ V/m² that passed our other checks, our DFT code's and VASP's sizes differed by over a quarter at 3 of 36 sites of Pd.", "The gradient at Au is less sure than the known error says. Those of linear gold(I) were 11 to 38% too small, and those of square-planar gold(III) up to 1.9 mm/s off, most of all where the measured one is near zero.", "At Pd and Ag, a coarser mesh of k-points may change the gradient by up to a quarter, or by 0.04 × 10²¹ V/m² where it is small."]}, "run_times": {"this_property": ["Our DFT code, r²SCAN single point with electric field gradients (14 atoms, 1,050 k-points): 1.7 min on 4 vCPUs (Intel Xeon).", "Our DFT code, r²SCAN single point with electric field gradients on a coarser k-mesh as a check (14 atoms, 539 k-points): 24 s on 4 vCPUs (Intel Xeon).", "Our DFT code, r²SCAN single point (14 atoms, 539 k-points): 26 s on 16 vCPUs (Intel Xeon).", "Together these used 15 vCPU-minutes."]}}